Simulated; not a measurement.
{"formula": "Rb2SrCl4", "space_group": "Pbam", "property": "orbital make-up of the electronic states", "method": {"name": "r²SCAN+rVV10, with Löwdin's projections of the states", "program": "our DFT code", "known_error": "In our tests on 61 crystals, our DFT code and VASP agreed within 0.05 eV on a centre and 1 point on a share nine times in ten, but another choice of orbitals often changes a share by 10 to 60% of itself, and typically moves a centre by 0.1 eV, or by 0.3 for an early metal's d and 0.7 for a metal's p."}, "notes": ["Our DFT code projects the states on free atoms' orbitals, made orthogonal by Löwdin's method, and our own script averages over energy, so counts and shares are approximate.", "A shell's centre is the mean energy of the middle 80% of its filled states, over all its element's atoms, and its marks are the means around their 10% and 90% points. Its count includes its share of the bonds, so a formally empty shell has one too.", "Energies are from the valence-band top, and states are counted down to −17 eV. A shell may have gaps between its marks, so its centre is a mean and needn't be a level. Weight in a distant band can pull a mark far out, and the centre too.", "The shares of the highest filled and the lowest empty state are means over any states that are degenerate with them. Those within 0.3 eV can differ, since a flatter band nearby can outweigh that state.", "The empty d shell of Sr is projected on for the shares, and not for the counts.", "The d shell of Sr is wide enough to take in part of the neighbours' states, so its weight in the filled states can be too high.", "These states are calculated without spin–orbit coupling, which would split Rb 4p.", "The remaining notes are on the crystal's structure and ground state.", "The gap of a halide in r²SCAN+rVV10 is typically 25 to 35% too narrow, by our tests."], "caution": "Some of these results are doubtful; see the notes after them.", "structure": {"cell": {"a": 8.042, "b": 12.842, "c": 4.523}, "sites": [["Rb", "4g", 0.0758, 0.3193, 0], ["Sr", "2b", 0, 0, 0.5], ["Cl", "4g", 0.2191, 0.051, 0], ["Cl", "4h", 0.1411, 0.7973, 0.5]], "relaxed_in": "r²SCAN+rVV10", "starting_structure": "a calculated one from the Alexandria database"}, "values": {"filled_shells": {"Rb 4p": {"electrons_per_atom": 6.0, "centre_eV": -8.15, "lower_mark_eV": -8.2, "upper_mark_eV": -8.1}, "Cl 3p": {"electrons_per_atom": 5.8, "centre_eV": -0.66, "lower_mark_eV": -1.2, "upper_mark_eV": -0.2}}, "shares_within_0.3_eV_of_the_valence_band_top_percent": {"Cl 3p": 98, "the rest": 2}, "shares_within_0.3_eV_of_the_conduction_band_bottom_percent": {"Sr 4d": 10, "Cl 3p": 2, "the rest": 88}, "shares_of_the_highest_filled_state_percent": {"Cl 3p": 99, "the rest": 1}, "shares_of_the_lowest_empty_state_percent": {"Sr 4d": 8, "the rest": 92}}, "ground_state": {"method": "r²SCAN+rVV10", "program": "our DFT code", "energy_above_hull_meV_per_atom": 19, "magnetic_order": "none"}, "notes_on_the_results": {"notes": ["The highest energy at which Rb 4p holds most of the states is −8.01 eV, and the next band begins 6.40 eV above that.", "The rest of the states lies in shells that aren't named, such as most elements' outer s, or in no orbital, as between the atoms. At the conduction-band bottom it is so large that the named shells are a poor description. Most metals' empty p shells aren't projected on, so their neighbours' counts and shares take in part of that weight."]}, "run_times": {"this_property": ["Our DFT code, r²SCAN+rVV10 single point with density of states, 2 runs (14 atoms, 54 k-points, 420-point k-mesh for the density of states): 18 to 34 s each on 16 vCPUs.", "Of these, the runs added for the analysis of the shells (methods run: r²SCAN+rVV10) used 4.8 vCPU-minutes.", "Of these, the runs added for the analysis of the band edges (methods run: r²SCAN+rVV10) used 9.1 vCPU-minutes.", "A calculation may also rest on runs that weren't added for it."]}}